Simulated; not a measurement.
{"formula": "Y2CoPt", "space_group": "Amm2", "property": "magnetic ordering temperature, exchange couplings and magnons", "method": {"name": "r²SCAN linear response, with a classical Monte Carlo", "program": "The DFT code and UppASD 6.0.2"}, "notes": ["The spins are turned slightly, with all the electrons free to relax, and the energy is mapped on E = −Σ J e·e over pairs of unit vectors, so a positive J favours parallel spins.", "The Curie–Weiss temperature is much rougher than an ordering temperature, and can have the wrong sign where couplings compete.", "A coupling's neighbours are the number of such pairs that an atom of its first site has, on average.", "An element's sites are numbered as they come in the structure.", "The values leave out spin–orbit coupling.", "The remaining notes are on the crystal's structure and ground state.", "r²SCAN puts the magnetic metals Cr, Fe and Co too low in energy beside many of their compounds, so one that has been made can seem unstable, most of all where that element is among its competing phases.", "r²SCAN can give a metal moments that are too large, or that the real one lacks, and can choose the wrong order."], "caution": "Some of these results are doubtful; see the notes after them.", "structure": {"cell": {"a": 4.107, "b": 3.907, "c": 10.906}, "sites": [["Y", "2a", 0, 0, 0], ["Y", "2b", 0.5, 0, 0.2845], ["Co", "2a", 0, 0, 0.7116], ["Pt", "2b", 0.5, 0, 0.5659]], "relaxed_in": "r²SCAN", "starting_structure": "a calculated one from the Alexandria database"}, "values": {"neel_temperature_K": 373, "mean_field_temperature_K": 513, "curie_weiss_temperature_K": 339, "model_keeps_the_order": true, "magnon_bandwidth_meV": 451, "fastest_magnon_speed_km_per_s": 58, "mean_spins_with_what_they_induce_μB": {"Co": 0.99}, "chief_couplings": [{"pair": "Co–Co", "distance_Å": 3.91, "neighbours": 2, "spins": "parallel", "J_meV": 31.2}, {"pair": "Co–Co", "distance_Å": 4.11, "neighbours": 2, "spins": "parallel", "J_meV": 18.6}, {"pair": "Co–Co", "distance_Å": 5.67, "neighbours": 4, "spins": "parallel", "J_meV": 1.0}, {"pair": "Co–Co", "distance_Å": 5.79, "neighbours": 4, "spins": "opposed", "J_meV": -2.0}, {"pair": "Co–Co", "distance_Å": 7.1, "neighbours": 8, "spins": "opposed", "J_meV": -1.7}, {"pair": "Co–Co", "distance_Å": 7.81, "neighbours": 2, "spins": "parallel", "J_meV": 2.7}]}, "ground_state": {"method": "r²SCAN", "program": "dft", "energy_above_hull_meV_per_atom": 98, "magnetic_order": "antiferromagnetic"}, "notes_on_the_results": {"notes": ["In this calculation it is a metal. The moment on Y2 (0.36 μB) counts as induced, and not as a spin. Induced moments are by Hirshfeld's partitioning.", "All of one atom's couplings add up to: Co +133 meV. In such a sum each counts as positive where it favours this order. The model fades them out between 12 and 24 Å, and each sum is of the faded ones, though the chief couplings are given whole. In the model, parallel spins lie 23 meV per spin above this order, with the structure held.", "In the model this order is stable against every small turn, so no spiral, canting or other order lies lower.", "Moments this small change their size as they turn, which the model leaves out, so the temperatures may be wrong by a factor of two or more.", "The magnons are from linear spin-wave theory without anisotropy. The long waves' speed in the slowest direction couldn't be settled. The higher magnons would be broadened by the electrons' spin flips. The model holds these small moments at a fixed size, so its magnons may be far off.", "The response is on a k-mesh of 486 points, with a smearing of 0.1 eV.", "A metal's distant couplings converge slowly. In our test on 142 metals of up to 16 atoms, by the force theorem, a k-mesh 1.5 times as fine, with the couplings faded out by 36 Å, changed the mean-field temperature by a median 1%. It changed those stiffnesses and magnon speeds that we would give as values by a median 3%, and one in ten by over 14%, and it reversed the order's stability against small turns in 9 of the metals."]}, "run_times": {"this_property": ["r²SCAN single point (8 atoms, 100 k-points, spin-polarised, light settings): 12 s on 4 vCPUs (AMD EPYC).", "r²SCAN single point with exchange couplings (8 atoms, 486 k-points, spin-polarised): 11 min on 16 vCPUs (Intel Xeon).", "UppASD, classical Heisenberg Monte Carlo temperature scan with the model's ground state and spin waves (2 spins and 678 couplings per cell, supercells of some thousands of spins): 5.7 min on 2 vCPUs (AMD EPYC).", "Together these used 3.1 vCPU-hours."]}}